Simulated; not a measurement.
{"series": "Guests making the same hops into vacancies of amorphous Ru₅₀Ti₅₀, in which only the guest changes", "guest": "La", "host": "amorphous Ru₅₀Ti₅₀", "what": "One La atom on a site of Ru or Ti, hopping into a vacancy of that site's element beside it. A real glass needn't diffuse by vacancies, which can close up, above all when it's warm.", "method": "Plane-wave PAW DFT in our DFT code, in neutral cells at the host's own lattice, with a Gaussian smearing of 0.1 eV and no vibrational terms. r²SCAN relaxed the atoms to about 0.025 eV/Å, and ran climbing-image elastic bands to 0.06, at the one k-point (¼, ¼, ¼) and without the program's default test that a top has only one unstable direction. Its energies are single points with a search for lower electronic states, on a shifted 2×2×2 mesh, with a smooth cutoff centred on 510 eV, and are extrapolated to no smearing. PBEsol and RPBE have the same structures, scaled to the host's volume in that functional, with no relaxation or search of their own, so a very low barrier can come out negative. They start from r²SCAN's state, or for a foreign guest from V to Ni afresh, with a moment on it.", "search": "The learned potential PET-MAD-S 1.6 tried 24 random vacancies, each with up to three of its nearest like atoms. 20 stayed open at both ends of a hop with a barrier, and each took its easiest such hop. r²SCAN ran 12 of them for the host's own atom, and these are among those that it confirmed. So they aren't a fair sample of all its sites, and probably favour that atom over a guest. A guest starts from that atom's band. The potential also relaxed three bowed paths for it, and r²SCAN ran the lowest that went another way, if that was about as low. Other neighbours' hops, and the vacancy's way back round the guest, weren't tried.", "definitions": "The substitution energy is that of exchanging a host atom for the guest, with both elements as reservoirs. It and the binding count from any lower state to which the host relaxed once its atom was put back (host_settled_by_eV). A vacancy's formation energy is against its own element too. The binding is positive where the guest makes the vacancy cheaper to form. The barrier is the path's top over its start. The activation over the host's own atom is the guest's barrier, less that atom's on the same hop and less the binding. An element's reference is its crystal, relaxed in each functional: double hexagonal close-packed La; hexagonal close-packed Ru; hexagonal close-packed Ti. A rate is (kT/h) exp(−barrier/kT), with that prefactor assumed, for a guest that is already at the start. It ignores the hop back, and so is no rate of diffusion. Neighbours lie within 0.45 Å of the sum of the two covalent radii. Charges and volumes are Bader's, and are null where the program warned of unstable basins at or beside the guest, and for Be, whose charges proved erratic. Moments are Hirshfeld's, and in a host that is otherwise no magnet a small one on the cell alone may be an artefact. atoms_near lists those within 3.6 Å of the guest, by their x, y and z from it in Å. band is at the one k-point, and gives each image's distance of the guest from its start in Å, and its energy in eV. Of the other bands, an unfinished one was usually stopped as too high, so its top is no saddle, and one to no well ends under 0.05 eV below its top. band's_warnings are the program's own codes. estimated_change_at_a_relaxed_volume_eV comes from the pressures and the bulk modulus, and isn't included in any value.", "lab_check": "This missed its check. In 14 cases in glasses of metals alone, changes between guests in the main method's mean activation over the host's own atom were set against those in measured activation energies of diffusion (Hahn et al., 1987; Dörner and Mehrer, 1991; Sharma et al., 1994; Faupel et al., 2003). They were off by a mean of 0.28 eV, or 99% of their measured size, and 3 of the 6 over 0.3 eV had the right sign. No barrier, binding, substitution energy or vacancy's energy was checked by itself.", "known_errors": "Sites differ, and one guest's barriers in one host scatter by a median 60% of their mean. A missed path leaves a barrier too high. Twice as many bowed paths from another seed moved 48 barriers by a mean of 0.000 eV (0.0% of their mean size). Going from the one k-point to the mesh moved 1309 barriers of voids and vacancies by a mean of 0.05 eV (5% of their mean size), and a 3×3×3 mesh then moved 16 voids' barriers by a mean of 0.02 eV (1% of their mean size). VASP's r²SCAN, on the same structures, differed from 23 barriers by a mean of 0.005 eV (0.5% of their mean size). The test of a top's order left 13 voids' barriers unchanged, 12 of them in metallic glasses. Three more, in trial cells of nitrides, gave no comparison, as the repeat found a lower start. No larger cell was tried.", "the_host": {"cells": "3 periodic cells with no surface, chosen from four or five for a low energy and no strong Bragg peak, though so small a cell can be partly ordered or demixed. Learned potentials quenched them from the melt (NEP89, under 1 GPa, at about 100 K/ps; PET-MAD-S 1.6 at about 100 and 2000 K/ps). The learned PET-MAD-S 1.6 annealed each briefly and kept whichever of 510 or more local disturbances, swaps of unlike atoms among them, lowered it, and r²SCAN relaxed it to about zero stress. Such a glass can still settle further, and a deposited film can be more porous, less pure or crystalline.", "atoms_in_a_cell": {"Ru": 50, "Ti": 50}, "in_r²SCAN_without_spin": {"density_g_cm3": 8.17, "one_cell's_rough_bulk_modulus_GPa": 200, "states_at_the_Fermi_level_per_eV_and_atom": 0.7, "mean_Bader_charges_e": {"Ru": -1.29, "Ti": 1.29}}}, "over_the_hops": {"on_Ru_sites": {"substitution_energy_eV": {"count": 3, "mean": {"r²SCAN": 2.37, "PBEsol": 2.06, "RPBE": 2.19}, "r²SCAN's_range": [1.86, 2.64], "r²SCAN's_standard_error": 0.25, "methods'_agreement_beyond_0.05_eV": {"on_each_member's_sign": {"agree": 3, "disagree": 0}, "on_each_pair's_order": {"agree": 2, "disagree": 0, "too_close_to_tell": 1}}}, "binding_to_the_vacancy_eV": null, "barrier_eV": null, "activation_over_the_host's_own_atom_eV": null}, "on_Ti_sites": {"substitution_energy_eV": {"count": 1, "mean": {"r²SCAN": 2.29, "PBEsol": 2.0, "RPBE": 2.08}, "methods'_agreement_beyond_0.05_eV": {"on_each_member's_sign": {"agree": 1, "disagree": 0}}}, "binding_to_the_vacancy_eV": null, "barrier_eV": null, "activation_over_the_host's_own_atom_eV": null}}, "hops": [{"hop": 1, "cell": 1, "between_sites_of": "Ru", "no_barrier": "From both sites the guest relaxed to within 1 Å of one place, so it makes no hop between them.", "no_binding": "The guest's places with and without the vacancy are 1.3 Å apart, so the difference between two sites might count as binding.", "substitution_energy_eV": {"r²SCAN": 2.64, "PBEsol": 2.35, "RPBE": 2.46}, "barrier_of_the_host's_own_atom_eV": {"r²SCAN": 0.7, "RPBE": 0.68}, "vacancy's_formation_energy_with_no_guest_eV": {"r²SCAN": 1.43, "PBEsol": 1.34, "RPBE": 1.22}, "in_r²SCAN": {"with_no_vacancy": {"distance_from_the_site_Å": 0.3, "neighbours": {"Ru": {"count": 6, "shortest_Å": 2.6, "mean_Å": 3.14}, "Ti": {"count": 9, "shortest_Å": 2.66, "mean_Å": 3.08}}, "charge_e": 0.41, "volume_Å³": 21.0, "moment_μB": 0.0}, "at_the_start": {"neighbours": {"Ru": {"count": 5, "shortest_Å": 2.58, "mean_Å": 3.2}, "Ti": {"count": 11, "shortest_Å": 2.79, "mean_Å": 3.28}}, "charge_e": 0.48, "volume_Å³": 22.5, "moment_μB": 0.0}}}, {"hop": 2, "cell": 1, "between_sites_of": "Ru", "no_barrier": "The guest hardly rests at its start, as its path rises by under 0.05 eV, on the band or in the single points.", "no_binding": "The pair falls from its start with hardly any barrier, so that is no resting place.", "substitution_energy_eV": {"r²SCAN": 2.61, "PBEsol": 2.31, "RPBE": 2.42}, "barrier_of_the_host's_own_atom_eV": {"r²SCAN": 0.74, "PBEsol": 0.69, "RPBE": 0.67}, "vacancy's_formation_energy_with_no_guest_eV": {"r²SCAN": 1.45, "PBEsol": 1.38, "RPBE": 1.3}, "in_r²SCAN": {"with_no_vacancy": {"distance_from_the_site_Å": 0.4, "neighbours": {"Ru": {"count": 8, "shortest_Å": 2.59, "mean_Å": 3.32}, "Ti": {"count": 9, "shortest_Å": 2.75, "mean_Å": 3.16}}, "charge_e": 0.64, "volume_Å³": 20.6, "moment_μB": 0.0}, "at_the_start": {"neighbours": {"Ru": {"count": 6, "shortest_Å": 3.07, "mean_Å": 3.53}, "Ti": {"count": 9, "shortest_Å": 2.75, "mean_Å": 3.07}}, "charge_e": 0.48, "volume_Å³": 23.6, "moment_μB": 0.0}}}, {"hop": 3, "cell": 2, "between_sites_of": "Ru", "no_barrier": "From both sites the guest relaxed to within 1 Å of one place, so it makes no hop between them.", "no_binding": "Beside the vacancy the guest led to an arrangement that is lower for the host's own atom too, and that gain would count as binding.", "doubts": ["Some of these results are doubtful; see the notes after them."], "substitution_energy_eV": {"r²SCAN": 1.86, "PBEsol": 1.53, "RPBE": 1.67}, "vacancy's_formation_energy_with_no_guest_eV": {"PBEsol": 1.84, "RPBE": 1.68}, "in_r²SCAN": {"with_no_vacancy": {"distance_from_the_site_Å": 0.2, "neighbours": {"Ru": {"count": 9, "shortest_Å": 2.72, "mean_Å": 3.06}, "Ti": {"count": 6, "shortest_Å": 2.77, "mean_Å": 3.14}}, "charge_e": 0.81, "volume_Å³": 19.0, "moment_μB": 0.0}, "at_the_start": {"neighbours": {"Ru": {"count": 8, "shortest_Å": 2.5, "mean_Å": 3.06}, "Ti": {"count": 7, "shortest_Å": 2.87, "mean_Å": 3.32}}, "charge_e": 0.86, "volume_Å³": 19.9, "moment_μB": 0.0}}, "notes_on_the_results": {"doubts": ["At the start, a host atom lies over 1 Å from its place in the hop of the host's own atom."]}}, {"hop": 4, "cell": 3, "between_sites_of": "Ti", "no_barrier": "Beside this guest, a host atom (Ru) moved into the vacancy, so the guest doesn't make this hop.", "no_binding": "The vacancy didn't stay open beside this guest.", "substitution_energy_eV": {"r²SCAN": 2.29, "PBEsol": 2.0, "RPBE": 2.08}, "vacancy's_formation_energy_with_no_guest_eV": {"r²SCAN": 2.28, "PBEsol": 2.26, "RPBE": 2.06}, "in_r²SCAN": {"with_no_vacancy": {"distance_from_the_site_Å": 0.4, "neighbours": {"Ru": {"count": 8, "shortest_Å": 2.55, "mean_Å": 2.97}, "Ti": {"count": 8, "shortest_Å": 2.6, "mean_Å": 3.39}}, "charge_e": 0.78, "volume_Å³": 19.0, "moment_μB": 0.0}, "at_the_start": {"neighbours": {"Ru": {"count": 9, "shortest_Å": 2.61, "mean_Å": 2.99}, "Ti": {"count": 9, "shortest_Å": 2.97, "mean_Å": 3.59}}, "charge_e": 0.99, "volume_Å³": 18.8, "moment_μB": 0.0, "atoms_near": "Ru 1.99 1.32 1.06; Ru -0.11 2.55 -1.03; Ru -0.35 -1.00 -2.62; Ru 2.15 0.84 -1.70; Ru -1.07 -1.82 1.95; Ru 2.62 -1.30 0.26; Ti -1.77 -2.31 -0.58; Ti -2.84 0.44 0.90; Ru -0.97 0.86 2.91; Ti 1.30 -0.30 2.91; Ru 0.67 -3.20 -0.23; Ru -2.12 2.71 0.89; Ti -0.08 1.46 -3.25"}}}], "run_times": ["r²SCAN relaxations and elastic bands in our DFT code, for a hop into a vacancy, 4 runs (99 atoms): 27 to 46 s each on one H200.", "searches for lower electronic states, and single points in r²SCAN, PBEsol and RPBE, in our DFT code, 6 runs (99 to 100 atoms): 41 to 124 s each on one H200.", "a search for paths on the learned potential PET-MAD-S 1.6, 4 runs (99 atoms): 53 to 819 s each on 4 vCPUs (AMD EPYC).", "r²SCAN relaxations and elastic bands in our DFT code, for a hop into a vacancy, 4 runs (99 atoms): 24 to 47 s each on one H100.", "searches for lower electronic states, and single points in r²SCAN, PBEsol and RPBE, in our DFT code, 9 runs (99 to 100 atoms): 39 to 131 s each on one H100.", "r²SCAN relaxations in our DFT code, of a guest on the host's site, 4 runs (100 atoms): 227 to 387 s each on 8 vCPUs (AMD EPYC 9755).", "r²SCAN relaxation of an element's crystal in our DFT code, 3 runs (2 to 4 atoms): 12 to 338 s each on 8 vCPUs (AMD EPYC).", "PBEsol relaxation of an element's crystal in our DFT code, 3 runs (2 to 4 atoms): 8 to 19 s each on 8 vCPUs (AMD EPYC).", "RPBE relaxation of an element's crystal in our DFT code, 3 runs (2 to 4 atoms): 8 to 20 s each on 8 vCPUs (AMD EPYC)."]}